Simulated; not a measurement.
{"formula": "Na5Ti2F13", "space_group": "C2/m", "property": "refractive index and optical absorption", "method": {"name": "r²SCAN by independent particles, moved to HSE06's gap, without excitons, local fields, phonons or spin–orbit coupling", "program": "dft", "known_error": "In our tests on 54 crystals with direct gaps over 1.2 eV, it missed the refractive index measured below the gap by 3% on average, while Abbe numbers were about a quarter too high, and absorption near the edge was often only half the measured."}, "notes": ["The onsets share the error of HSE06's gap. We have no test on such crystals, and in our tests on other compounds of early transition metals HSE06 was usually wider than the measured gap, mostly an edge of absorption, by 0.4 to 1.0 eV.", "Coordinates of k are in the reciprocal axes of the conventional cell.", "The remaining notes are on the crystal's structure and ground state.", "The gap of a halide in r²SCAN is typically 25 to 35% too narrow, by our tests."], "structure": {"cell": {"a": 11.142, "b": 5.368, "c": 8.172, "beta": 96.76}, "sites": [["Na", "2a", 0, 0, 0], ["Na", "4i", 0.1584, 0, 0.4296], ["Na", "4i", 0.2791, 0, 0.8447], ["Ti", "4i", 0.4258, 0, 0.2581], ["F", "2d", 0, 0.5, 0.5], ["F", "8j", 0.0562, 0.2691, 0.2515], ["F", "8j", 0.1334, 0.2829, 0.9225], ["F", "8j", 0.178, 0.2697, 0.6431]], "relaxed_in": "r²SCAN", "starting_structure": "a guess, made by putting other elements into another crystal's structure, and relaxing or resizing it with learned potentials"}, "values": {"refractive_index_at_long_wavelengths": 1.5, "electronic_permittivity": 2.24, "refractive_index_at_589_nm": 1.51, "refractive_index_at_589_nm_by_polarisation": {"at 25° from c": 1.5, "at 32° from a": 1.51, "along b": 1.52}, "birefringence_at_long_wavelengths": 0.02, "birefringence_at_589_nm": 0.021, "abbe_number": 51, "onset_of_direct_absorption_at_1_per_μm_eV": 6.37, "onset_above_band_gap_eV": 0.13, "onset_of_direct_absorption_at_10_per_μm_eV": 6.92, "direct_absorption_at_589_nm_per_μm": 0, "efficiency_of_an_ideal_solar_cell_0.5_μm_thick_by_direct_absorption_percent": 0.0}, "ground_state": {"method": "r²SCAN", "program": "dft", "energy_above_hull_meV_per_atom": 37, "magnetic_order": "none"}, "notes_on_the_results": {"notes": ["Every transition is moved up by 1.69 eV, which makes the least direct gap 6.28 eV, as in HSE06. The band gap in HSE06 is 6.23 eV, and without phonons nothing is absorbed between the two.", "The transition across r²SCAN's least direct gap, at a point near k = (0.84, 0, −0.19), is forbidden or nearly so: its Kane energy 2|p|²/m is under 0.01 eV. No transition at that point up to 3.0 eV higher has a mean Kane energy of 1 eV.", "Some polarisation reaches 1 per μm at 6.35 eV, and each has done so by 6.47 eV. But they don't all reach it at once until 6.72 eV.", "Up to 13 eV, the mean ε₂, smoothed by 0.1 eV, has peaks of 2.5 at 8.0 eV, 2.5 at 8.8 eV, 3.4 at 9.9 eV and 3.4 at 10.6 eV."]}, "run_times": {"this_property": ["HSE06 single point with band energies (20 atoms, 30 k-points, bands at 8 k-points): 46 s on 16 vCPUs (Intel Xeon).", "r²SCAN single point with independent-particle optics (20 atoms, 72 k-points, 36-point k-mesh for the optics, 145 bands, k·p interpolation between the k-points): 75 s on 4 vCPUs (Intel Xeon).", "r²SCAN single point with independent-particle optics (20 atoms, 72 k-points, 1 k-point for the optics, 46 empty bands): 34 s on 4 vCPUs (Intel Xeon).", "Together these used 20 vCPU-minutes."]}}